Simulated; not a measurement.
{"formula": "Ga5Sn2", "space_group": "C2/m", "property": "relaxed structure and formation energy", "method": {"name": "r²SCAN", "program": "dft", "known_error": "On alloys and other crystals with few anions or none in our tests, it missed measured formation enthalpies by 0.05 eV per atom and volumes by 1.5% on average. Its competing phases and elements may have used any of our builds. Put on one zero, their energies agreed within 0.13 meV per atom in nine of ten, but about one magnetic run in fifty ended in another state."}, "notes": ["The values with spin–orbit coupling rest on a further run, with no atom moved. All the others leave it out.", "The hull is built from a list of measured and predicted phases of these elements, in the same method. Most of those were relaxed by a learned potential and then loosely by DFT, which in a few left the potential's cell as it was.", "The states at the Fermi level are averaged over about 0.1 eV.", "A label such as Ga1 counts that element's sites, in the structure's order.", "The formation energy is relative to α-Ga and grey Sn.", "Our list of phases has no other structure of this formula, so none was compared.", "r²SCAN puts grey tin, the reference for Sn, about 0.1 eV per atom too far below white tin, the metal (against the real difference in Mehl et al., arXiv:2010.07168). So a metal's formation energy can be about 0.1 eV too high for each Sn atom, as our fit to measured intermetallics also finds, with a wide scatter. That changes its energy above the hull only where elemental Sn is a competing phase."], "caution": "Some of these results are doubtful; see the notes after them.", "values": {"formation_energy_eV_per_atom": 0.114, "energy_above_hull_meV_per_atom": 114, "cohesive_energy_eV_per_atom": 2.85, "band_gap_eV": 0.0, "states_at_fermi_level_per_eV_per_atom": 0.37, "unenhanced_sommerfeld_coefficient_mJ_per_K2_per_mol_of_atoms": 0.87, "density_g_per_cm3": 6.39, "volume_Å3_per_atom": 21.74, "magnetic_order": "none", "formation_energy_with_spin_orbit_eV_per_atom": 0.116, "band_gap_with_spin_orbit_eV": 0.0, "states_at_fermi_level_with_spin_orbit_per_eV_per_atom": 0.37, "dimensions_of_bonding": 3, "is_polar": false, "nearest_neighbours_Å": {"Ga–Ga": 2.5, "Ga–Sn": 2.9}, "neighbours": {"Ga1": "2 Ga at 2.50 Å (180° apart) and 4 Sn at 2.90 Å", "Ga2": "4 Ga (1 at 2.52, 2 at 2.66 and 1 at 2.87 Å) and 3 Sn (1 at 2.97 and 2 at 2.99 Å)", "Ga3": "6 Ga (1 at 2.50, 4 at 2.66 and 1 at 2.87 Å)", "Sn": "5 Ga (2 at 2.90, 1 at 2.97 and 2 at 2.99 Å) and 2 Sn at 3.23 Å"}, "lowest_mixture_of_other_formulas": [{"formula": "Ga", "share_of_atoms": 0.714}, {"formula": "Sn", "share_of_atoms": 0.286}], "energy_above_that_mixture_meV_per_atom": 114}, "structure": {"cell": {"a": 12.438, "b": 4.078, "c": 7.635, "beta": 128.19}, "sites": [["Ga", "2a", 0, 0, 0], ["Ga", "4i", 0.1291, 0, 0.6349], ["Ga", "4i", 0.2307, 0, 0.09], ["Sn", "4i", 0.3756, 0, 0.6569]], "relaxed_in": "r²SCAN", "before_relaxation": {"source": "a calculated one from the Alexandria database", "space_group": "C2/m", "cell": {"a": 11.791, "b": 3.932, "c": 8.497, "beta": 127.8}, "sites": [["Ga", "2a", 0, 0, 0], ["Ga", "4i", 0.143, 0, 0.6141], ["Ga", "4i", 0.2648, 0, 0.1189], ["Sn", "4i", 0.4233, 0, 0.691]]}}, "notes_on_the_results": {"notes": ["DFT reaches this structure both by itself and after a learned potential has taken the relaxation's first steps. No distortion of lower symmetry was looked for, except any that an order of spins or orbitals brings, so the crystal may be unstable against one.", "The crystal's relaxation moved far from the starting structure.", "No lower state came from starting with parallel or opposed spins."]}, "run_times": {"relaxation_and_ground_state": ["The learned potential PET-MAD, first guess at the structure, which DFT may not use (7 atoms): 16 s on 4 vCPUs (AMD EPYC).", "r²SCAN single point, 9 runs (7 atoms): from 10 s (240 k-points, light settings) to 26 s (240 k-points, spin-polarised, light settings) on 4 vCPUs (AMD EPYC), summing to 2.4 min.", "r²SCAN single point, 4 runs (14 atoms, 120 k-points, spin-polarised, light settings): 9 to 17 s each on 16 vCPUs, summing to 45 s.", "r²SCAN relaxation, 2 runs (7 atoms): 12 s (240 k-points, 7 steps) and 17 s (576 k-points, 6 steps) on 16 vCPUs (AMD EPYC).", "r²SCAN relaxation, 2 runs (7 atoms, 108 k-points): 14 s (5 steps) and 28 s (11 steps) on 4 vCPUs (AMD EPYC).", "r²SCAN single point with band energies (7 atoms, 288 k-points, bands at 418 k-points): 19 s on 16 vCPUs (AMD EPYC).", "r²SCAN single point with density of states (7 atoms, 135 k-points, 1,080-point k-mesh for the density of states): 11 s on 16 vCPUs (AMD EPYC).", "r²SCAN+SOC single point with density of states (7 atoms, 135 k-points, 1,080-point k-mesh for the density of states): 40 s on 16 vCPUs (AMD EPYC).", "Together these used 52 vCPU-minutes."]}}